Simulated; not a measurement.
{"formula": "CsErSiS4", "space_group": "P2_12_12_1", "property": "dielectric response", "method": {"name": "r²SCAN perturbation theory for the field, and r²SCAN+rVV10 finite displacements for the vibrations, at 0 K", "program": "our DFT code", "known_error": "In our tests against measurements, in r²SCAN, electronic permittivities of main-group and closed-shell compounds were typically 4% too high (65 crystals), and static ones under 20 were 4% off (85, mostly measured at room temperature), but no tested crystal had 4f in the core without being an oxide."}, "notes": ["The indices and the reflectance, at normal incidence, hold well below the gap and above the vibrations, and the polarisability is by Clausius and Mossotti's relation. A single permittivity is a mean over directions, and the single index and the reflectance follow from the mean electronic permittivity. The principal indices are listed lowest first, and the birefringence is their spread.", "Tensors have x along a and y in the plane of a and b, and a Born tensor is that of the atom at its site's listed position, with a row for each direction of the field. An element's sites are numbered in the structure's order.", "The listed frequencies are harmonic, at Γ and transverse, with each degenerate set given once. Stability away from Γ wasn't calculated.", "The static permittivity is for a cell that keeps its shape, so it leaves out any part from a piezoelectric strain.", "The remaining notes are on the crystal's structure and ground state.", "Er is calculated as trivalent, with its 4f electrons held in the core, so their moment and levels are left out. Its PAW file is pslibrary's, regenerated with an added f projector that was set by agreement with VASP.", "The gap in r²SCAN+rVV10 is usually too narrow, but the 4f levels that are left out, above all Pr's and Tb's, can really lie inside a wide gap, and make the real one narrower still."], "caution": "Some of these results are doubtful; see the notes after them.", "structure": {"cell": {"a": 6.267, "b": 6.633, "c": 17.537}, "sites": [["Cs", "4a", 0.001, 0.0102, 0.0309], ["Er", "4a", 0.2078, 0.5186, 0.7281], ["Si", "4a", 0.2098, 0.0205, 0.3324], ["S", "4a", 0.0571, 0.5155, 0.0955], ["S", "4a", 0.0641, 0.7465, 0.8528], ["S", "4a", 0.1021, 0.2459, 0.8437], ["S", "4a", 0.1055, 0.0769, 0.2196]], "relaxed_in": "r²SCAN+rVV10", "starting_structure": "a measured one from the Crystallography Open Database"}, "values": {"static_permittivity": 9.0, "electronic_permittivity": 4.33, "ionic_permittivity": 4.67, "refractive_index": 2.08, "principal_refractive_indices": [1.953, 2.123, 2.16], "birefringence": 0.206, "reflectance_below_the_gap": 0.123, "electronic_polarisability_Å3_per_formula_unit": 22.9, "static_permittivity_tensor": [[11.2, 0, 0], [0, 9.43, 0], [0, 0, 6.32]], "electronic_permittivity_tensor": [[4.66, 0, 0], [0, 4.51, 0], [0, 0, 3.81]], "born_charges_e": [{"site": "Cs", "mean": 1.44, "tensor": [[1.16, -0.01, -0.01], [-0.01, 1.28, 0.04], [-0.01, 0.05, 1.9]]}, {"site": "Er", "mean": 3.32, "tensor": [[4.22, -0.03, 0.18], [-0.08, 3.57, -0.04], [-0.09, 0.16, 2.18]]}, {"site": "Si", "mean": 2.37, "tensor": [[3.04, -0.09, 0.04], [-0.04, 2.5, -0.42], [-0.31, -0.05, 1.58]]}, {"site": "S1", "mean": -1.76, "tensor": [[-2.33, 0.07, 0.17], [0.11, -1.16, 0.03], [0.3, 0.07, -1.79]]}, {"site": "S2", "mean": -1.76, "tensor": [[-1.91, -0.05, 0.01], [-0.06, -2.09, -0.2], [-0.02, -0.06, -1.27]]}, {"site": "S3", "mean": -1.83, "tensor": [[-1.96, 0.11, -0.2], [0.12, -2.34, 0.27], [-0.12, 0.18, -1.18]]}, {"site": "S4", "mean": -1.79, "tensor": [[-2.21, -0.37, -0.22], [-0.38, -1.75, 0.4], [-0.13, 0.2, -1.42]]}], "infrared_active_frequencies_cm-1": [19, 37, 40, 41, 43, 50, 54, 55, 70, 81, 84, 85, 86, 86, 89, 103, 128, 128, 137, 145, 148, 149, 153, 153, 154, 159, 160, 169, 173, 179, 189, 195, 196, 208, 227, 227, 229, 242, 243, 255, 264, 268, 278, 282, 282, 295, 300, 302, 409, 412, 412, 502, 505, 506, 542, 548, 551, 565, 569, 573], "permittivity_that_each_adds": [0.0, 0.67, 0.0, 0.0, 0.0, 0.01, 0.06, 0.0, 0.0, 0.0, 0.01, 0.16, 0.07, 0.25, 0.01, 0.89, 0.02, 0.0, 0.13, 0.0, 0.11, 0.83, 0.03, 0.03, 0.06, 0.01, 0.07, 0.06, 0.17, 0.06, 0.05, 0.0, 0.0, 0.02, 0.0, 0.01, 0.08, 0.0, 0.0, 0.04, 0.05, 0.03, 0.04, 0.0, 0.14, 0.0, 0.03, 0.03, 0.0, 0.0, 0.0, 0.15, 0.01, 0.0, 0.01, 0.03, 0.12, 0.03, 0.0, 0.03], "other_optical_frequencies_cm-1": [24, 30, 58, 66, 81, 89, 104, 137, 144, 160, 179, 189, 207, 229, 254, 278, 294, 409, 501, 541, 564], "highest_polar_longitudinal_frequency_cm-1": 589}, "ground_state": {"method": "r²SCAN+rVV10", "program": "our DFT code", "energy_above_hull_meV_per_atom": 0, "magnetic_order_without_4f_moments": "none"}, "notes_on_the_results": {"notes": ["Of the 4.67 that the ions add to the mean permittivity, 0.89 comes from the vibration at 103 cm⁻¹ (kinetic energy 67% S and 24% Er), 0.83 from that at 149 cm⁻¹ (58% S and 32% Er) and 0.67 from that at 37 cm⁻¹ (70% Cs, 18% Er and 10% S). The polar vibrations' mean frequency, weighted by what each adds and taken over inverse squares, is 78 cm⁻¹.", "The lowest optical vibration's kinetic energy is 52% Er and 38% S, and the highest one's 63% Si and 37% S.", "The lowest frequency is too near zero to tell whether the crystal would distort, since for such a vibration a real one under 20 cm⁻¹ can't be told from an imaginary one."]}, "run_times": {"this_property": ["Our DFT code, r²SCAN+rVV10 finite-difference Γ-point phonons with their ground state (28 atoms, 18 k-points): 37 min on 16 vCPUs (AMD EPYC).", "Our DFT code, r²SCAN DFPT permittivity and Born charges with their ground state (28 atoms, 18 k-points, 4×4×4 k-mesh for the field's response in a reduced basis): 6.0 min on 16 vCPUs (AMD EPYC).", "Together these used 11 vCPU-hours."]}}